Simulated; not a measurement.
{"formula": "MgBeSi2As4", "space_group": "I-4", "property": "electric field gradients and quadrupole couplings", "method": {"name": "r²SCAN", "program": "dft", "known_error": "In our tests on 74 crystals, 83 quadrupole couplings of various elements lay typically 10% from the measured ones, and within 25% four times in five, though small ones can be far off."}, "notes": ["The gradients are for atoms at rest. Vzz is the tensor's principal value of largest size. A coupling is the size of eQVzz/h, for the isotope's tabulated quadrupole moment Q (Stone, IAEA, INDC(NDS)-0833, 2021). A site's number counts its element's sites in the structure's order.", "The remaining notes are on the crystal's structure and ground state.", "The gap in r²SCAN is typically 20 to 30% too narrow, by our tests."], "values": {"sites": {"Mg": {"Vzz_1e21_V_per_m2": 0.128, "asymmetry": 0.0, "isotope": "25Mg", "quadrupole_coupling_size_MHz": 0.617, "highest_NQR_line_MHz": 0.185}, "Be": {"Vzz_1e21_V_per_m2": 0.112, "asymmetry": 0.0, "isotope": "9Be", "quadrupole_coupling_size_MHz": 0.143, "highest_NQR_line_MHz": 0.072}, "Si1": {"Vzz_1e21_V_per_m2": -0.53, "asymmetry": 0.0}, "Si2": {"Vzz_1e21_V_per_m2": 0.82, "asymmetry": 0.0}, "As": {"Vzz_1e21_V_per_m2": -19.8, "asymmetry": 0.69, "Vzz_axis": "at 55° to its shortest bond (to Be)", "isotope": "75As", "quadrupole_coupling_size_MHz": 149, "highest_NQR_line_MHz": 80.1}}}, "structure": {"cell": {"a": 5.576, "c": 10.884}, "sites": [["Mg", "2a", 0, 0, 0], ["Be", "2c", 0, 0.5, 0.25], ["Si", "2b", 0, 0, 0.5], ["Si", "2d", 0, 0.5, 0.75], ["As", "8g", 0.2299, 0.2408, 0.3665]], "relaxed_in": "r²SCAN", "starting_structure": "a calculated one from the Open Quantum Materials Database"}, "ground_state": {"method": "r²SCAN", "program": "dft", "energy_above_hull_meV_per_atom": 47, "magnetic_order": "none"}, "notes_on_the_results": {"notes": ["By Löwdin's projections, As's p orbital along the axis of Vzz holds 1.58 electrons, and the two across it 1.14 each on average. These counts move charge from anions to cations, so they compare only between sites with like neighbours, and to about 0.03 electron. In our tests such counts followed large changes of a gradient, but not always those of about 10%."]}, "run_times": {"this_property": ["r²SCAN single point with electric field gradients (8 atoms, 245 k-points): 10 s on 4 vCPUs (AMD EPYC).", "r²SCAN single point (8 atoms, 245 k-points): 11 s on 4 vCPUs (AMD EPYC).", "Together these used 84 vCPU-seconds."]}}